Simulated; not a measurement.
{"formula": "Sr2AgZn3Sn4", "space_group": "P-4m2", "property": "electric field gradients and quadrupole couplings", "method": {"name": "r²SCAN", "program": "dft", "known_error": "In our tests on 74 crystals, 83 quadrupole couplings of various elements lay typically 10% from the measured ones, and within 25% four times in five, though small ones can be far off."}, "notes": ["The gradients are for atoms at rest. Vzz is the tensor's principal value of largest size. A coupling is the size of eQVzz/h, for the isotope's tabulated quadrupole moment Q (Stone, IAEA, INDC(NDS)-0833, 2021). A site's number counts its element's sites in the structure's order.", "Spin–orbit coupling is left out, which can move the gradients at and beside Sn. In our tests it moved some heavy elements' by next to nothing, and Bi's in Bi₂Se₃ by over half."], "caution": "Some of these results are doubtful; see the notes after them.", "values": {"sites": {"Sr": {"Vzz_1e21_V_per_m2": 1.76, "asymmetry": 0.62, "isotope": "87Sr", "quadrupole_coupling_size_MHz": 13.0, "highest_NQR_line_MHz": 2.09}, "Ag": {"Vzz_1e21_V_per_m2": -3.53, "asymmetry": 0.0}, "Zn1": {"Vzz_1e21_V_per_m2": -2.14, "asymmetry": 0.0, "Vzz_axis": "along c", "isotope": "67Zn", "quadrupole_coupling_size_MHz": 6.31, "highest_NQR_line_MHz": 1.89}, "Zn2": {"Vzz_1e21_V_per_m2": -3.18, "asymmetry": 0.1, "Vzz_axis": "along c (towards a neighbouring Sn)", "isotope": "67Zn", "quadrupole_coupling_size_MHz": 9.39, "highest_NQR_line_MHz": 2.81}, "Sn1": {"Vzz_1e21_V_per_m2": -16.9, "asymmetry": 0.0}, "Sn2": {"Vzz_1e21_V_per_m2": -18.1, "asymmetry": 0.0}, "Sn3": {"Vzz_1e21_V_per_m2": 1.89, "asymmetry": 0.01}}}, "structure": {"cell": {"a": 4.622, "c": 11.507}, "sites": [["Sr", "2g", 0, 0.5, 0.2436], ["Ag", "1a", 0, 0, 0], ["Zn", "1b", 0.5, 0.5, 0], ["Zn", "2g", 0, 0.5, 0.6388], ["Sn", "1c", 0.5, 0.5, 0.5], ["Sn", "1d", 0, 0, 0.5], ["Sn", "2g", 0, 0.5, 0.8658]], "relaxed_in": "r²SCAN", "starting_structure": "a calculated one from the Alexandria database"}, "ground_state": {"method": "r²SCAN", "program": "dft", "energy_above_hull_meV_per_atom": 2, "magnetic_order": "none"}, "notes_on_the_results": {"notes": ["At Sr, Ag, Sn1, Sn2 and Sn3, a coarser mesh of k-points may change the gradient by up to a quarter, or by 0.04 × 10²¹ V/m² where it is small."]}, "run_times": {"this_property": ["r²SCAN single point with electric field gradients, 2 runs (10 atoms): 18 s (768 k-points) and 31 s (1,620 k-points) on 16 vCPUs (AMD EPYC)."]}}